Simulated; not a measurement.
{"formula": "Ca5VO6", "space_group": "C2/m", "property": "surface energy and band edges", "of": {"face": "(0 1 0)", "termination": "Ca2O2, with CaVO2 at 1.63 Å beneath it as cut"}, "method": {"name": "r²SCAN+U (U = 1 eV on V) on a slab, with HSE06 for the band edges that are marked so", "program": "dft"}, "notes": ["The cut breaks 25.5 Ca–O (2.36 to 2.44 Å) bonds per nm², for the two new faces together.", "With a U, the d or f electrons at a face may have several states, and no other was sought.", "The slab is bare and stoichiometric. A learned potential (PET-OMat) chose its cut and starting positions, from which r²SCAN+U relaxed it, with its middle held.", "The remaining notes are on the crystal's structure and ground state.", "In our tests on oxides, the gap in r²SCAN with a U missed measured ones by 0.5 eV on average, and was about as often too wide as too narrow.", "r²SCAN+U can choose the wrong magnetic order, or give one to a crystal that really has none."], "caution": "Some of these results are doubtful; see the notes after them.", "structure": {"cell": {"a": 5.77, "b": 9.994, "c": 5.762, "beta": 109.48}, "sites": [["Ca", "2a", 0, 0, 0], ["Ca", "4g", 0, 0.3354, 0], ["Ca", "4h", 0, 0.167, 0.5], ["V", "2d", 0, 0.5, 0.5], ["O", "4i", 0.2591, 0, 0.7425], ["O", "8j", 0.2426, 0.339, 0.7448]], "relaxed_in": "r²SCAN+U (U = 1 eV on V)", "starting_structure": "a calculated one from the Alexandria database", "slab": {"atoms": 120, "thickness_A": 25.0, "surface_cell": {"a": 5.77, "b": 11.03, "gamma": 100.1}}}, "values": {"surface_energy_J_per_m2": null, "ionisation_energy_eV": null, "electron_affinity_eV": null}, "ground_state": {"method": "r²SCAN+U", "program": "dft", "energy_above_hull_meV_per_atom": 28, "magnetic_order": "antiferromagnetic"}, "notes_on_the_results": {"notes": ["Those differ slightly, which adds to the error of any difference between the runs, and can by itself fail a check.", "The slab, or the cell that it's set against, may not have kept the crystal's state of spins and orbitals, since the slab has under a quarter of that cell's gap. So its figures are unreliable, and none is given as a value.", "The remaining notes are on the crystal's structure and ground state.", "The lowest calculated mixture of competing phases rests on the fitted energy of V, with which that metal's compounds are usually off by 0.1 eV for each of its atoms, and seldom by over 0.3. Alloys and other metal-rich compounds of V are left out in r²SCAN+U, and one of them might lower the mixture."], "on_the_method": {"known_error": "None applies, since it gives no value."}}, "run_times": {"this_property": ["The learned potential PET-OMat, first guess at the structure, which DFT may not use (24 atoms): 9 s on 4 vCPUs (AMD EPYC).", "The learned potential PET-OMat, screening and relaxations of candidate slabs, 5 runs: from 16 s (at most 96 atoms) to 5.4 min (at most 96 atoms, 11 faces) on 16 vCPUs (AMD EPYC), summing to 10 min.", "r²SCAN+U relaxation in a fixed cell, 6 runs (spin-polarised, cell with vacuum): from 77 s (120 atoms, 3 k-points, 4 steps) to 5.3 min (192 atoms, 4 k-points, 4 steps) on 16 vCPUs (AMD EPYC), summing to 15 min.", "r²SCAN+U single point, 9 runs (spin-polarised): from 17 s (24 atoms, 66 k-points) to 5.3 min (192 atoms, 6 k-points, cell with vacuum) on 16 vCPUs (AMD EPYC), summing to 14 min.", "r²SCAN+U single point with band energies, 2 runs (192 atoms, 6 k-points, spin-polarised, cell with vacuum): 11 min (bands at 12 k-points) and 11 min (bands at 17 k-points) on 16 vCPUs (AMD EPYC).", "r²SCAN+U single point with band energies (24 atoms, 30 k-points, bands at 1 k-point, spin-polarised): 27 s on 4 vCPUs (AMD EPYC).", "HSE06 single point with band energies (24 atoms, 30 k-points, bands at 4 k-points, spin-polarised): 51 s on 16 vCPUs (AMD EPYC).", "HSE06 single point, 3 runs (spin-polarised, cell with vacuum): from 6.1 min (72 atoms, 6 k-points) to 6.6 min (120 atoms, 2 k-points) on 16 vCPUs (AMD EPYC), summing to 19 min.", "r²SCAN+U single point, 2 runs (72 atoms, spin-polarised, cell with vacuum): 1.7 min (6 k-points) and 3.9 min (15 k-points) on 16 vCPUs (AMD EPYC).", "r²SCAN+U single point (120 atoms, 15 k-points, spin-polarised, cell with vacuum): 6.5 min on 32 vCPUs (AMD EPYC).", "r²SCAN+U single point with band energies (120 atoms, 15 k-points, bands at 22 k-points, spin-polarised, cell with vacuum): 6.4 min on 32 vCPUs (AMD EPYC).", "Together these used 30 vCPU-hours.", "These runs were for 3 cuts of its faces together."]}}